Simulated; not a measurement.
{"formula": "ScSbTe3", "space_group": "Pnma", "property": "large polarons", "method": {"name": "r²SCAN+rVV10, by Fröhlich's model and Feynman's solution of it, from the band masses, the Born charges and the vibrations at Γ, with the response to a field in r²SCAN", "program": "dft", "known_error": "In our tests on six simple semiconductors and halides, the electrons' coupling lay within 20% of the value that follows from measurements in five (listed by Devreese, arXiv:cond-mat/0004497) and was half of it in CuCl (whose measured phonon we took from memory), and holes, edges of d or f bands and compounds of Pb, Bi or Po weren't tested."}, "notes": ["Spin–orbit coupling is left out. Where an edge is made of the levels of Sb or Te, other than s levels, it can change that carrier's mass severalfold, and the other values change with the mass.", "Masses are in electron masses, at the polar phonons' energy from each band edge, and α is the Fröhlich coupling. The model leaves out short-range forces, which can trap a carrier whatever its α.", "Here k is in the reciprocal vectors of the cell that is given.", "The remaining notes are on the crystal's structure and ground state.", "Without spin–orbit coupling, a narrow gap in r²SCAN+rVV10 of a compound of Sb, Te, Hg or Tl can be too wide as well as too narrow.", "With spin–orbit coupling a gap in r²SCAN+rVV10 is usually too narrow, so it needn't be nearer the real one than the gap without."], "caution": "Some of these results are doubtful; see the notes after them.", "values": {"electron_frohlich_coupling": null, "electron_polaron_binding_meV": null, "electron_polaron_mass_m_e": null, "hole_frohlich_coupling": null, "hole_polaron_binding_meV": null, "hole_polaron_mass_m_e": null, "mean_longitudinal_polar_phonon_meV": null}, "structure": {"cell": {"a": 10.54, "b": 4.187, "c": 14.708}, "sites": [["Sc", "4c", 0.1518, 0.25, 0.0357], ["Sb", "4c", 0.047, 0.25, 0.6447], ["Te", "4c", 0.1666, 0.25, 0.4688], ["Te", "4c", 0.2885, 0.25, 0.2102], ["Te", "4c", 0.4944, 0.25, 0.6212]], "relaxed_in": "r²SCAN+rVV10", "starting_structure": "a calculated one from the Alexandria database"}, "ground_state": {"method": "r²SCAN+rVV10", "program": "dft", "energy_above_hull_meV_per_atom": 21, "magnetic_order": "none"}, "notes_on_the_results": {"notes": ["A polar vibration is so soft that the coupling depends on small errors in the forces. The lowest polar one lies at 22 cm⁻¹, and its kinetic energy is 66% Te and 27% Sb. Adding (2.5 meV)² to the square of each vibration's energy changes the coupling by more than our limit of 8%.", "ε∞ is 12.83 and ε₀ is 26.7, and 1/ε∞ − 1/ε₀, as a mean over directions, is 0.0398. The longitudinal polar modes that screen most lie between 5 and 28 meV. One mean stands for them only roughly. Of all this, only ε∞ counts as a value.", "Electrons, at Γ: the conductivity mass is 0.72, and α uses ⟨√m⟩² = 0.89. Summed over the polar modes, α is 1.21, and with a mean phonon of 14 meV the length √(ħ/2mω) is 17.2 Å. The polaron is bound by 17.8 meV, and its mass is 1.0. With the band's anisotropy, the coupling is taken to add to the polaron's mass as α = 1.76 would in a round band. By direction and band, the masses run from about 0.43 to 4.1 or more, so one mass stands for them only roughly. None of these numbers for the electrons counts as a value, since they rest on that soft vibration.", "Holes, at a point near k = (0.33, 0, 0): the conductivity mass is 0.65, and α uses ⟨√m⟩² = 0.66. Summed over the polar modes, α is 1.09, and with a mean phonon of 14 meV the length √(ħ/2mω) is 20.4 Å. The polaron is bound by 15.3 meV, and its mass is 0.79. None of these numbers for the holes counts as a value, since they rest on that soft vibration.", "With so narrow a calculated gap, ε∞ and a light band's mass can be far off, and the polarons' values with them.", "The remaining notes are on the crystal's structure and ground state.", "The ground state's band edges weren't searched for again with spin–orbit coupling, so its gap with that may be too wide."]}, "run_times": {"this_property": ["r²SCAN+rVV10 finite-difference Γ-point phonons with their ground state, 2 runs (20 atoms): 5.6 min (48 k-points) and 9.7 min (144 k-points) on 16 vCPUs (AMD EPYC).", "r²SCAN DFPT permittivity and Born charges with their ground state (20 atoms, 48 k-points, 180-point k-mesh for the density and further k-points of its own for the field's response): 9.1 min on 16 vCPUs (AMD EPYC).", "r²SCAN+rVV10 single point with band energies (20 atoms, 48 k-points, bands at 56 k-points): 23 s on 16 vCPUs (AMD EPYC).", "r²SCAN+rVV10 single point with band energies (20 atoms, 48 k-points, bands at 98 k-points): 4 s on one H100 GPU.", "r²SCAN+rVV10 single point with band energies, 3 runs (20 atoms, 48 k-points): from 22 s (bands at 10 k-points) to 31 s (bands at 7 k-points) on 4 vCPUs, summing to 77 s.", "Together these used 6.7 vCPU-hours and 4 s of an H100."]}}